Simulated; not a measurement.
{"formula": "Ca2YMoO6", "space_group": "P2_1/c", "property": "dielectric response", "method": {"name": "r²SCAN+U (U = 2.7 eV on Mo) finite displacements for the vibrations and the Born charges, by forces and Berry phases, and HSE06 perturbation theory for the electronic permittivity, at 0 K, in its magnetic order", "program": "dft", "known_error": "In our tests of this method on magnetic insulators in which HSE06 gave a value, most of them with a U, the electronic permittivity was typically 5% from the measured one (12 crystals, whose mean errors reached 10%), and the static one typically 7% (15, many measured at room temperature, whose mean errors reached 21%), but no tested crystal had a moment on a 4d or 5d metal."}, "notes": ["Perturbation theory here doesn't take r²SCAN with spin, so the electronic permittivity is HSE06's, on the same structure.", "The indices and the reflectance, at normal incidence, hold well below the gap and above the vibrations, and the polarisability is by Clausius and Mossotti's relation. A single permittivity is a mean over directions, and the single index and the reflectance follow from the mean electronic permittivity. The principal indices are listed lowest first, and the birefringence is their spread.", "Tensors have x along a and y in the plane of a and b, and a Born tensor is that of the atom at its site's listed position, with a row for each direction of the field. An element's sites are numbered in the structure's order.", "The listed frequencies are harmonic, at Γ and transverse, with each degenerate set given once. Stability away from Γ wasn't calculated.", "The remaining notes are on the crystal's structure and ground state.", "The gap in r²SCAN+U may be too narrow, but a U on Mo or W can also open a gap in a crystal that is really a metal.", "r²SCAN+U can choose the wrong magnetic order, or give one to a crystal that really has none.", "A U can give moments to a compound with one d electron that really has none, as it does the metal SrVO₃, and VO₂, whose ions really pair."], "caution": "Some of these results are doubtful; see the notes after them.", "values": {"static_permittivity": 30.6, "electronic_permittivity": 4.36, "ionic_permittivity": 26.2, "refractive_index": 2.09, "principal_refractive_indices": [2.066, 2.091, 2.105], "birefringence": 0.039, "reflectance_below_the_gap": 0.124, "electronic_polarisability_Å3_per_formula_unit": 16.3, "static_permittivity_tensor": [[28.3, 0, -0.9], [0, 24.5, 0], [-0.9, 0, 39.0]], "electronic_permittivity_tensor": [[4.37, 0, 0.08], [0, 4.37, 0], [0.08, 0, 4.32]], "born_charges_e": [{"site": "Ca", "mean": 2.41, "tensor": [[2.52, 0.22, 0.11], [0.1, 2.42, 0.04], [-0.04, 0.17, 2.31]]}, {"site": "Y", "mean": 4.55, "tensor": [[4.54, 0.46, -0.65], [-0.39, 4.6, 0.17], [0.54, 0.46, 4.5]]}, {"site": "Mo", "mean": 6.45, "tensor": [[6.87, -0.15, 0.59], [-0.51, 6.5, -0.29], [-0.06, -0.24, 5.99]]}, {"site": "O1", "mean": -2.71, "tensor": [[-3.49, 1.31, -0.34], [1.37, -2.87, 0.17], [-0.33, 0.14, -1.75]]}, {"site": "O2", "mean": -2.61, "tensor": [[-2.69, -1.06, -0.17], [-1.19, -3.43, -0.41], [-0.25, -0.39, -1.72]]}, {"site": "O3", "mean": -2.6, "tensor": [[-2.04, 0.08, 0.43], [0.18, -1.67, 0.28], [0.39, 0.14, -4.08]]}], "infrared_active_frequencies_cm-1": [86, 102, 115, 126, 136, 138, 165, 177, 177, 192, 210, 213, 221, 241, 258, 264, 286, 294, 296, 332, 342, 342, 365, 381, 412, 422, 442, 480, 490, 497, 506, 545, 554], "permittivity_that_each_adds": [6.59, 0.08, 0.83, 1.79, 1.11, 0.54, 0.13, 0.0, 2.24, 1.12, 2.11, 0.23, 1.62, 0.88, 0.25, 0.03, 0.18, 0.52, 0.16, 0.68, 0.6, 0.77, 0.84, 0.68, 0.07, 0.02, 0.05, 0.44, 0.47, 0.38, 0.19, 0.56, 0.07], "other_optical_frequencies_cm-1": [133, 141, 149, 183, 187, 212, 219, 256, 256, 265, 292, 305, 359, 364, 409, 412, 418, 449, 540, 552, 556, 665, 754, 766], "highest_polar_longitudinal_frequency_cm-1": 753}, "structure": {"cell": {"a": 5.547, "b": 5.792, "c": 9.839, "beta": 125.08}, "sites": [["Ca", "4e", 0.2385, 0.0566, 0.7499], ["Y", "2a", 0, 0, 0], ["Mo", "2d", 0.5, 0, 0.5], ["O", "4e", 0.1656, 0.1762, 0.4492], ["O", "4e", 0.2564, 0.7099, 0.4354], ["O", "4e", 0.377, 0.0494, 0.2652]], "relaxed_in": "r²SCAN+U (U = 2.7 eV on Mo)", "starting_structure": "a calculated one from the Alexandria database"}, "ground_state": {"method": "r²SCAN+U", "program": "dft", "energy_above_hull_meV_per_atom": 30, "magnetic_order": "ferromagnetic", "kind_of_order_is_decided_in_this_method": false}, "notes_on_the_results": {"notes": ["Of the 26.2 that the ions add to the mean permittivity, 6.59 comes from the vibration at 86 cm⁻¹ (kinetic energy 56% O, 21% Ca and 14% Y), 2.24 from that at 177 cm⁻¹ (51% O and 38% Ca) and 2.11 from that at 210 cm⁻¹ (52% Y, 21% O, 14% Mo and 12% Ca). The polar vibrations' mean frequency, weighted by what each adds and taken over inverse squares, is 136 cm⁻¹.", "The lowest optical vibration's kinetic energy is 56% O, 21% Ca and 14% Y, and the highest one's 100% O.", "Where the gap without exact exchange is narrow or closed, as it is here, HSE06's electronic permittivity can be far off.", "The structure's symmetry forbids piezoelectricity.", "For comparison, the crystal was relaxed again and calculated wholly in PBEsol, with a U of 4.38 eV on Mo. Its volume there is 1.4% smaller. Its gap on the k-mesh is then 0.85 eV. That gives a mean electronic permittivity of 5.10 and a static one of 33.0, with the lowest vibration at 80 cm⁻¹. That relaxation, and any run in PBEsol with phonons or Berry phases, count in this record's times, but not in its values.", "The remaining notes are on the crystal's structure and ground state.", "The magnetic order is undecided, since the lowest states are too close to rank with confidence.", "The gap depends on the order: in r²SCAN+U and on the same k-points, another state, with opposed spins and no net moment, has a gap that is 0.39 eV wider."]}, "run_times": {"this_property": ["r²SCAN+U finite-difference Γ-point phonons with their ground state (20 atoms, 96 k-points, spin-polarised): 18 min on 16 vCPUs (Intel Xeon).", "r²SCAN+U single point with Berry-phase polarisation, 31 runs (20 atoms, 245 k-points, spin-polarised): 42 s to 3.0 min each on 16 vCPUs, summing to 58 min.", "HSE06 single point (20 atoms, 36 k-points, spin-polarised): 7.3 min on 16 vCPUs (Intel Xeon).", "HSE06 DFPT permittivity and Born charges with their ground state (20 atoms, 36 k-points, further k-points of its own for the field's response, spin-polarised): 6.8 min on 32 vCPUs (Intel Xeon).", "PBEsol+U single point, 4 runs (20 atoms, spin-polarised): from 9 s (24 k-points, light settings) to 21 s (36 k-points) on 4 vCPUs (AMD EPYC), summing to 54 s.", "PBEsol+U single point, 2 runs (20 atoms, spin-polarised): 13 s (150 k-points) and 15 s (192 k-points) on 16 vCPUs (AMD EPYC).", "PBEsol+U search for the lowest filling of the orbitals, 2 runs (20 atoms, 12 k-points, spin-polarised, light settings): 12 s to 2.0 min each on 4 vCPUs (AMD EPYC).", "PBEsol+U relaxation (20 atoms, 72 k-points, spin-polarised, 7 steps): 21 s on 16 vCPUs (AMD EPYC).", "PBEsol+U single point with band energies, 3 runs (20 atoms, 150 k-points, spin-polarised): from 14 s (bands at 20 k-points) to 23 s (bands at 166 k-points) on 16 vCPUs (AMD EPYC), summing to 56 s.", "PBEsol+U DFPT Γ-point phonons, permittivity and Born charges with their ground state (20 atoms, 96 k-points, further k-points of its own for the field's response, spin-polarised): 4.5 min on 16 vCPUs (Intel Xeon).", "Together these used 28 vCPU-hours."]}}